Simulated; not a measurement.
{"material": "amorphous SiO₂/largely crystalline HfO₂ with an oxide layer of 75% Li and 25% V", "family": "dipole layers between amorphous silica and largely crystalline hafnia", "design": {"dopant": "V", "codopant": "Li", "share": 75}, "added_cations_1e14_per_cm2": {"Li": 5.44, "V": 1.81}, "method": "Learned potentials made this structure. NEP89 quenched the two films, and PET-MAD relaxed them, and then, with every mass set to 25 u, melted the middle of the stack at 5000 K, held it at 3200 K for 4.5 ps, cooled it to 1400 K in 9 ps and then to 100 K, and relaxed it. r²SCAN at 500 eV (PAW, Γ point, dipole correction) then relaxed it for up to 12 steps, towards 0.12 eV/Å. Atoms tagged 0 stayed where the potentials put them, and those tagged 2 moved as one body. The undoped stacks' and crystalline oxides' values were calculated beforehand in the DFT code, with the same PAW files. A threshold shift is the vacuum step of a blank, which is the same stack with a layer of HfO₂, less this stack's.", "check_against_measurements": "This method missed its check: for six elements, differences between mean shifts were 0.32 V off, where 0.25 was allowed and predicting no change gives 0.44. That supports a large change's direction, and not its size. The other quantities are unchecked. No measured shift was compared for Li. No measured shift was compared for V.", "limits": "There is no silicon channel, gate metal or fixed charge, and the layer was put at the interface by hand. The potentials have no explicit long-range electrostatics. PET-MAD's energies favour large dipoles more than r²SCAN's do, so it probably exaggerates differences between layers. The slab's free faces can set its gap. The melt's height is fixed by an assumed volume for each oxide, which the added thickness mostly repeats.", "note": "This is one small glass. Its step scatters from glass to glass by 0.6 to 1.2 V, depending on the layer, so only the mean of many is a prediction. A state's shares are as the DFT code divides it among the atoms, and another division would give other shares.", "zero_of_the_shifts": "The blank only adds HfO₂ to HfO₂, which should shift nothing, yet its vacuum step lies 0.26 ± 0.05 V from that of the stack with no layer, for an unknown cause. So the zero of these shifts is unsure by about that much, and those from the blank were mostly more negative than the measured ones.", "threshold_shift_of_all_cells_V": {"mean": -0.813, "standard_error": 0.087, "cells": 126, "mean_from_the_stack_with_no_layer": -0.547}, "r2SCAN": {"vacuum_step_hafnia_less_silica_eV": -0.127, "slab_gap_eV": 2.453, "highest_filled_state_shares": {"Si": 0.0, "O": 0.95, "Hf": 0.05, "V": 0.0, "Li": 0.0}, "lowest_empty_state_shares": {"Si": 0.02, "O": 0.27, "Hf": 0.01, "V": 0.7, "Li": 0.01}, "threshold_shift_V": -1.848, "largest_force_left_eV_per_angstrom": 0.062, "dopants": {"Li": {"effective_coordination_number": 3.06, "oxygen_bond_angstrom": 1.971, "share_of_its_oxygens_on_Si": 0.4, "share_of_its_oxygens_on_Hf": 0.6}, "V": {"effective_coordination_number": 3.56, "oxygen_bond_angstrom": 1.709, "share_of_its_oxygens_on_Si": 0.5, "share_of_its_oxygens_on_Hf": 0.38}}, "Si_O_Si_bridges": 41, "oxygens_on_one_Si": 14, "O_O_bonds": 0}, "structure_from_the_learned_potentials": {"cell_angstrom": [10.5, 10.5, 28.0], "elements": "Si Si O O O Si O Si Si O O Si O O Si O O O O O O Si O O Si Si Si Si O O O Si O O O O Si O Si O O O O O Si O O O Si O O Si O Si O O Si O O O Si O Si O O O O O Si O Si O O O O Hf O Hf O Hf O O Hf O Hf Hf O O Hf O O O Hf O Hf O Hf O O O Hf O Hf O Hf Hf O Hf O O O O O O O O O O O O Hf O O O O Hf Hf O O Hf O O O Hf Hf Hf O Hf O O Hf O O O O V O Li Li V Li O O Li O O O Li O Li", "tags": "0110110001000111101101101011110110011101111111001001001110100000110001002121111122221222211212122111112211122121112121212212121212222122211122111111111111111111", "positions_angstrom": [[5.265, 9.789, 6.148], [7.556, 5.755, 9.2], [10.014, 7.868, 16.163], [4.364, 3.748, 6.553], [8.707, 5.45, 10.282], [9.77, 6.892, 14.908], [2.082, 4.79, 7.203], [4.171, 7.804, 8.161], [0.012, 1.104, 6.875], [0.548, 5.94, 14.444], [4.382, 6.175, 7.88], [0.307, 8.926, 5.883], [2.952, 1.602, 7.358], [9.128, 2.356, 11.536], [8.151, 9.547, 10.471], [7.002, 1.101, 12.557], [8.441, 4.43, 13.11], [5.263, 8.869, 7.525], [0.158, 4.396, 11.58], [8.783, 9.488, 11.944], [6.665, 4.502, 8.673], [3.698, 8.502, 12.604], [1.815, 2.942, 9.074], [0.81, 10.486, 5.986], [0.592, 1.228, 13.856], [8.231, 9.89, 6.12], [8.887, 9.403, 13.542], [5.638, 7.855, 10.59], [5.962, 6.364, 15.065], [1.47, 0.812, 12.536], [0.596, 0.721, 8.373], [7.709, 1.682, 11.238], [7.937, 2.624, 14.998], [3.448, 6.298, 5.512], [4.139, 8.991, 5.222], [6.6, 9.112, 10.406], [2.872, 0.849, 11.694], [6.716, 2.796, 10.668], [2.056, 1.378, 8.691], [3.764, 10.078, 12.147], [9.173, 8.517, 9.687], [1.613, 8.68, 14.451], [6.451, 6.62, 10.005], [2.647, 6.5, 15.845], [10.322, 5.203, 10.165], [3.666, 2.229, 12.063], [1.498, 8.148, 5.092], [10.365, 4.466, 8.679], [9.624, 3.529, 12.525], [6.758, 9.815, 5.461], [2.825, 8.132, 7.303], [5.811, 3.471, 9.558], [8.307, 6.558, 7.972], [2.994, 7.885, 5.695], [4.206, 7.972, 9.748], [2.646, 0.698, 10.054], [1.59, 5.26, 15.532], [8.932, 0.849, 6.512], [9.45, 7.885, 13.666], [9.318, 9.075, 5.194], [3.603, 5.219, 6.773], [0.397, 2.699, 6.764], [4.455, 2.186, 7.159], [5.073, 0.924, 6.322], [4.645, 4.246, 10.399], [0.814, 6.442, 10.267], [5.297, 2.321, 8.558], [10.45, 8.149, 7.301], [1.056, 3.74, 7.873], [8.076, 0.6, 10.061], [9.045, 8.014, 8.131], [8.076, 9.159, 7.553], [2.078, 5.625, 22.848], [2.422, 3.988, 15.062], [9.073, 5.625, 22.845], [6.16, 8.25, 15.53], [3.073, 5.0, 12.416], [2.327, 2.516, 16.614], [7.32, 8.606, 17.137], [3.837, 9.631, 18.207], [9.067, 2.815, 22.904], [2.072, 0.374, 22.854], [0.324, 1.666, 22.482], [0.328, 0.413, 20.899], [6.756, 1.189, 14.541], [9.08, 9.504, 21.385], [9.078, 0.376, 22.856], [0.324, 3.139, 21.096], [3.826, 6.915, 22.48], [2.155, 9.21, 16.859], [8.492, 5.96, 18.153], [5.575, 8.065, 22.908], [7.371, 4.317, 18.574], [5.571, 0.374, 22.841], [3.782, 5.49, 18.739], [7.333, 0.407, 20.898], [2.076, 4.252, 21.377], [9.21, 0.896, 17.671], [2.052, 4.668, 19.269], [6.517, 0.606, 16.557], [5.376, 2.42, 17.017], [5.624, 9.805, 19.134], [9.071, 4.25, 21.379], [7.311, 5.661, 20.898], [9.038, 7.823, 17.871], [0.32, 0.482, 18.816], [0.773, 4.709, 16.834], [5.568, 4.254, 21.381], [2.078, 2.817, 22.905], [5.486, 4.292, 13.248], [2.076, 8.067, 22.906], [9.213, 3.865, 19.291], [0.3, 7.105, 18.594], [6.764, 2.211, 18.537], [7.33, 8.385, 21.096], [9.822, 0.154, 14.031], [5.571, 5.622, 22.859], [9.108, 9.466, 19.192], [3.813, 0.405, 20.893], [10.489, 2.734, 13.659], [5.576, 9.496, 21.377], [5.568, 2.815, 22.905], [6.674, 4.13, 16.71], [3.826, 8.381, 21.088], [8.56, 5.926, 15.302], [3.82, 1.665, 22.474], [0.166, 5.189, 18.722], [3.822, 3.129, 21.08], [5.555, 4.698, 19.273], [7.325, 6.914, 22.482], [0.328, 8.385, 21.086], [0.33, 5.662, 20.893], [7.318, 3.135, 21.086], [7.364, 0.236, 18.377], [0.328, 6.918, 22.476], [2.077, 9.503, 21.379], [3.83, 5.658, 20.896], [7.192, 4.632, 14.691], [1.373, 1.332, 15.266], [3.598, 7.414, 18.487], [7.321, 1.668, 22.476], [9.08, 8.065, 22.908], [5.18, 2.239, 15.037], [2.4, 7.772, 12.036], [4.584, 8.893, 16.487], [2.731, 8.32, 15.517], [5.084, 7.735, 12.077], [1.78, 7.997, 18.346], [1.333, 5.917, 12.532], [4.258, 3.917, 12.123], [9.327, 2.02, 16.173], [3.74, 1.141, 17.356], [1.145, 2.092, 18.125], [4.266, 5.582, 14.484], [1.953, 9.759, 19.213], [7.431, 9.515, 14.338], [4.123, 8.44, 14.196], [2.689, 6.58, 10.607], [3.844, 3.818, 17.351], [0.69, 8.114, 11.079]]}, "structure_after_r2SCAN": {"cell_angstrom": [10.5, 10.5, 28.0], "elements": "Si Si O O O Si O Si Si O O Si O O Si O O O O O O Si O O Si Si Si Si O O O Si O O O O Si O Si O O O O O Si O O O Si O O Si O Si O O Si O O O Si O Si O O O O O Si O Si O O O O Hf O Hf O Hf O O Hf O Hf Hf O O Hf O O O Hf O Hf O Hf O O O Hf O Hf O Hf Hf O Hf O O O O O O O O O O O O Hf O O O O Hf Hf O O Hf O O O Hf Hf Hf O Hf O O Hf O O O O V O Li Li V Li O O Li O O O Li O Li", "tags": "0110110001000111101101101011110110011101111111001001001110100000110001002121111122221222211212122111112211122121112121212212121212222122211122111111111111111111", "positions_angstrom": [[5.265, 9.789, 6.148], [7.571, 5.747, 9.195], [10.107, 7.58, 16.182], [4.364, 3.748, 6.553], [8.708, 5.43, 10.289], [9.806, 6.666, 14.898], [2.082, 4.79, 7.203], [4.171, 7.804, 8.161], [0.012, 1.104, 6.875], [0.536, 5.649, 14.444], [4.382, 6.175, 7.88], [0.307, 8.926, 5.883], [2.952, 1.602, 7.358], [9.214, 2.299, 11.424], [8.18, 9.466, 10.504], [7.137, 1.013, 12.542], [8.449, 4.193, 13.155], [5.263, 8.869, 7.525], [0.154, 4.369, 11.601], [8.857, 9.321, 11.945], [6.665, 4.502, 8.673], [3.744, 8.381, 12.623], [1.818, 2.941, 9.073], [0.81, 10.486, 5.986], [0.627, 1.047, 13.816], [8.231, 9.89, 6.12], [8.953, 9.195, 13.54], [5.65, 7.827, 10.595], [5.922, 6.096, 15.102], [1.494, 0.611, 12.495], [0.596, 0.721, 8.373], [7.788, 1.611, 11.204], [8.064, 2.376, 15.087], [3.448, 6.298, 5.512], [4.139, 8.991, 5.222], [6.613, 9.089, 10.468], [2.895, 0.715, 11.663], [6.776, 2.71, 10.628], [2.056, 1.378, 8.691], [3.791, 9.933, 12.079], [9.172, 8.454, 9.682], [1.664, 8.438, 14.441], [6.461, 6.614, 9.977], [2.659, 6.231, 15.78], [10.323, 5.176, 10.185], [3.68, 2.09, 12.053], [1.498, 8.148, 5.092], [10.365, 4.466, 8.679], [9.675, 3.401, 12.508], [6.758, 9.815, 5.461], [2.825, 8.132, 7.303], [5.854, 3.439, 9.57], [8.307, 6.558, 7.972], [2.994, 7.885, 5.695], [4.224, 7.976, 9.747], [2.662, 0.657, 10.023], [1.599, 4.975, 15.526], [8.932, 0.849, 6.512], [9.561, 7.693, 13.658], [9.318, 9.075, 5.194], [3.603, 5.219, 6.773], [0.397, 2.699, 6.764], [4.455, 2.186, 7.159], [5.073, 0.924, 6.322], [4.694, 4.178, 10.449], [0.837, 6.397, 10.285], [5.297, 2.321, 8.558], [10.45, 8.149, 7.301], [1.056, 3.74, 7.873], [8.149, 0.503, 10.056], [9.045, 8.014, 8.131], [8.076, 9.159, 7.553], [2.08, 5.176, 22.854], [2.478, 3.727, 15.066], [9.075, 5.176, 22.85], [6.171, 7.987, 15.506], [3.096, 4.844, 12.483], [2.355, 2.207, 16.644], [7.376, 8.321, 17.098], [3.852, 9.289, 18.232], [9.068, 2.366, 22.91], [2.074, -0.075, 22.86], [0.326, 1.217, 22.488], [0.33, -0.036, 20.904], [6.901, 0.962, 14.542], [9.082, 9.055, 21.39], [9.08, -0.073, 22.862], [0.325, 2.69, 21.102], [3.827, 6.466, 22.486], [2.193, 8.92, 16.85], [8.498, 5.6, 18.174], [5.577, 7.616, 22.913], [7.384, 3.954, 18.617], [5.573, -0.075, 22.846], [3.785, 5.088, 18.774], [7.335, -0.042, 20.904], [2.078, 3.803, 21.382], [9.236, 0.457, 17.658], [2.051, 4.231, 19.264], [6.523, 0.261, 16.499], [5.43, 2.088, 17.004], [5.645, 9.401, 19.126], [9.072, 3.801, 21.384], [7.313, 5.212, 20.904], [9.061, 7.44, 17.854], [0.335, 0.053, 18.822], [0.802, 4.406, 16.833], [5.57, 3.805, 21.386], [2.08, 2.368, 22.911], [5.509, 4.069, 13.279], [2.077, 7.618, 22.912], [9.234, 3.478, 19.286], [0.31, 6.742, 18.604], [6.825, 1.831, 18.486], [7.332, 7.936, 21.101], [9.86, -0.027, 14.019], [5.572, 5.174, 22.864], [9.101, 9.041, 19.196], [3.815, -0.044, 20.899], [10.561, 2.556, 13.583], [5.578, 9.047, 21.383], [5.57, 2.366, 22.911], [6.693, 3.858, 16.74], [3.828, 7.932, 21.093], [8.516, 5.793, 15.276], [3.822, 1.216, 22.48], [0.177, 4.829, 18.751], [3.824, 2.68, 21.085], [5.542, 4.233, 19.285], [7.326, 6.465, 22.488], [0.33, 7.936, 21.091], [0.332, 5.213, 20.899], [7.32, 2.686, 21.091], [7.377, -0.185, 18.319], [0.33, 6.469, 22.482], [2.079, 9.054, 21.384], [3.831, 5.209, 20.902], [7.205, 4.388, 14.745], [1.404, 1.116, 15.225], [3.586, 6.993, 18.488], [7.323, 1.219, 22.482], [9.082, 7.616, 22.914], [5.331, 2.026, 15.009], [2.457, 7.611, 12.083], [4.62, 8.495, 16.556], [2.786, 8.06, 15.5], [5.117, 7.618, 12.077], [1.806, 7.6, 18.275], [1.384, 5.789, 12.583], [4.278, 3.773, 12.153], [9.433, 1.693, 16.273], [3.778, 0.815, 17.328], [1.15, 1.662, 18.1], [4.198, 5.101, 14.758], [1.962, 9.336, 19.214], [7.494, 9.276, 14.305], [4.183, 8.379, 14.211], [2.718, 6.455, 10.625], [3.874, 3.487, 17.32], [0.76, 8.008, 11.221]]}, "run_times": ["melt and quench of 2 cells with the learned potential PET-MAD, 64 runs (160 atoms): 2,052 to 5,844 s each on 4 vCPUs (AMD EPYC, Intel Xeon).", "r²SCAN relaxation, 127 runs (160 atoms): 99 to 671 s each on 16 vCPUs (AMD EPYC, Intel Xeon).", "HSE06 single point, 4 runs (160 atoms): 463 to 882 s each on 16 vCPUs (AMD EPYC, Intel Xeon)."]}